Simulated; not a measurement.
{"formula": "Hf2Sn", "space_group": "Cmmm", "property": "orbital make-up of the electronic states", "method": {"name": "r²SCAN, with Löwdin's projections of the states", "program": "our DFT code", "known_error": "In our tests on 61 crystals, our DFT code and VASP agreed within 0.05 eV on a centre and 1 point on a share nine times in ten, but another choice of orbitals often changes a share by 10 to 60% of itself, and typically moves a centre by 0.1 eV, or by 0.3 for an early metal's d and 0.7 for a metal's p."}, "notes": ["Our DFT code projects the states on free atoms' orbitals, made orthogonal by Löwdin's method, and our own script averages over energy, so counts and shares are approximate.", "A shell's centre is the mean energy of the middle 80% of its filled states, over all its element's atoms, and its marks are the means around their 10% and 90% points. Its count includes its share of the bonds, so a formally empty shell has one too.", "Energies are from the Fermi level, and states are counted down to −17 eV. A shell may have gaps between its marks, so its centre is a mean and needn't be a level. Weight in a distant band can pull a mark far out, and the centre too.", "Densities of states are of both spins, and are converged to about 5%, except beside narrow peaks and in dips. Those at the Fermi level are averaged over about 0.1 eV, so beside a steep edge they take in its tail.", "The rest of the states lies in shells that aren't named, such as most elements' outer s, or in no orbital, as between the atoms. Most metals' empty p shells aren't projected on, so their neighbours' counts and shares take in part of that weight.", "These states are calculated without spin–orbit coupling, which would split Hf 5d and Sn 5p."], "values": {"filled_shells": {"Hf 5d": {"electrons_per_atom": 3.1, "centre_eV": -1.79, "lower_mark_eV": -5.2, "upper_mark_eV": -0.3}, "Sn 5s": {"electrons_per_atom": 1.2, "centre_eV": -8.22, "lower_mark_eV": -9.6, "upper_mark_eV": -5.0}, "Sn 5p": {"electrons_per_atom": 2.9, "centre_eV": -3.15, "lower_mark_eV": -5.7, "upper_mark_eV": -1.1}}, "states_at_the_fermi_level_per_eV_per_atom": 0.55, "mean_states_per_eV_per_atom_in_ranges_from_the_fermi_level": {"−1.5 to 0 eV": 0.8, "−0.3 to 0 eV": 0.72, "0 to 0.3 eV": 0.66, "0 to 1.5 eV": 0.61}, "shares_at_the_fermi_level_percent": {"Hf 5d": 85, "Sn 5p": 8, "Sn 5s": 1, "the rest": 6}, "states_at_the_fermi_level_per_eV_per_atom_of_its_element": {"Hf 5d": 0.71, "Sn 5s": 0.011, "Sn 5p": 0.13}}, "structure": {"cell": {"a": 4.479, "b": 14.177, "c": 4.065}, "sites": [["Hf", "2a", 0, 0, 0], ["Hf", "2c", 0.5, 0, 0.5], ["Hf", "4i", 0, 0.3279, 0], ["Sn", "4j", 0, 0.1552, 0.5]], "relaxed_in": "r²SCAN", "starting_structure": "a calculated one from the Alexandria database"}, "ground_state": {"method": "r²SCAN", "program": "our DFT code", "energy_above_hull_meV_per_atom": 60, "magnetic_order": "none"}, "notes_on_the_results": {"notes": ["Within 1.5 eV of the Fermi level the density of states, per eV and atom and averaged over about 0.1 eV, is highest (1.15) at −0.35 eV. It stays above half of that from −1.08 to −0.08 eV. Within 1.5 eV of the Fermi level it is lowest (0.45) at +1.05 eV.", "The remaining notes are on the crystal's structure and ground state.", "Another structure of this formula, one from Alexandria in space group Pnma, lies 32 meV per atom below the crystal."]}, "run_times": {"this_property": ["Our DFT code, r²SCAN single point with density of states (6 atoms, 576 k-points, 3,600-point k-mesh for the density of states): 45 s on 16 vCPUs (Intel Xeon)."]}}